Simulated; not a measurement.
{"formula": "Ca2PuHfN4", "space_group": "P2/m", "property": "magnetic ground state among collinear orders", "method": {"name": "r²SCAN", "program": "dft", "known_error": "On compounds of Ce, Yb and the actinides in our tests, it told rightly whether a magnet has a net moment or is an antiferromagnet in 29 of 41, and gave moments to 30 of 43 that have no magnetic order."}, "notes": ["The moments are spins alone, and a site's is that within a sphere whose radius is about 0.4 of its atom's shortest bond.", "A label such as N1 counts that element's sites, in the structure's order.", "The values with spin–orbit coupling rest on a further run, with no atom moved and the spins started along c. All the others leave it out. A small change in an actinide's spin doesn't show that the coupling matters little.", "A partly filled 5f shell has several states in r²SCAN, and a calculation can end in one that is up to 0.1 eV per atom above the lowest, with another gap and another ranking of the magnetic orders.", "The moments on plutonium are the spins alone, without the orbital moment, which opposes the spin and is usually as large or larger. The real moments on plutonium, and their order, may be quite different, or they may vanish.", "r²SCAN can give a metal moments that are too large, or that the real one lacks, and can choose the wrong order."], "caution": "Some of these results are doubtful; see the notes after them.", "values": {"magnetic_order": "ferromagnetic", "kind_of_order_is_decided_in_this_method": false, "net_moment_μB_per_formula_unit": 4.0, "magnetisation_T": 0.42, "site_moments_μB": {"Pu": 3.64, "N1": -0.1, "N2": -0.03}, "with_spin_orbit": {"sizes_of_spin_moments_μB": {"Pu": 3.43}, "net_spin_moment_μB_per_formula_unit": 3.83}, "without_it_on_the_same_k_points": {"sizes_of_spin_moments_μB": {"Pu": 3.64}, "net_spin_moment_μB_per_formula_unit": 4.0}, "list_of_orders": [{"order": "parallel spins", "energy_meV_per_magnetic_atom": 0}, {"order": "spins opposed in none of the Pu–Pu pairs at 3.38 Å, none at 5.88 Å and all at 5.96 Å", "energy_meV_per_magnetic_atom": 1.0}, {"order": "spins opposed in all of the Pu–Pu pairs at 3.38 Å, all at 5.88 Å and all at 5.96 Å", "energy_meV_per_magnetic_atom": 27}, {"order": "spins opposed in all of the Pu–Pu pairs at 3.38 Å, none at 5.88 Å and all at 5.96 Å", "energy_meV_per_magnetic_atom": 28}]}, "structure": {"cell": {"a": 5.884, "b": 3.383, "c": 5.956, "beta": 109.13}, "sites": [["Ca", "1a", 0, 0, 0], ["Ca", "1e", 0.5, 0.5, 0], ["Pu", "1f", 0, 0.5, 0.5], ["Hf", "1g", 0.5, 0, 0.5], ["N", "2m", 0.2511, 0, 0.7155], ["N", "2n", 0.2704, 0.5, 0.2838]], "relaxed_in": "r²SCAN", "starting_structure": "a calculated one from the Alexandria database"}, "ground_state": {"method": "r²SCAN", "program": "dft", "energy_above_hull_meV_per_atom": 18}, "notes_on_the_results": {"notes": ["By their coarse meshes of k-points, the list's energies can be several meV off.", "The magnetic order is undecided, since the lowest states are too close to rank with confidence. One of them has opposed spins and no net moment, and the values are for another.", "This is the lowest state found from 11 collinear starts. The list's distances and energies, per Pu, are from rougher runs with fewer k-points, on the structure relaxed from parallel spins. With the full k-points, and relaxed only where that promised a gain, the best other state lies 0.9 meV per Pu higher. The gap depends on the order: in r²SCAN and on the same k-points, another state, with opposed spins and no net moment, has a gap that is 0.12 eV wider. The list leaves out further states, from +29 up.", "It is a half-metal, with its gap in the minority spin. DFT can miss strong correlation in the 5f bands of plutonium, so the real states at the Fermi level may be quite different.", "The ground state's bands, in r²SCAN, touch or overlap only slightly, and that functional can close a real gap."]}}